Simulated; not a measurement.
{"material": "amorphous Hf₆₀Al₂₅Sc₁₅ oxynitride with 50% N", "nominal_atomic_percent": {"Al": 10.25, "Hf": 24.59, "N": 29.51, "O": 29.51, "Sc": 6.15}, "how_its_cells_were_made": "The learned potential PET-MAD-S 1.6 cooled 6 melts of about 100 atoms (starting temperature 4200 to 4500 K) at 93 to 290 K/ps, with its pressure corrected to DFT's, to 45% of their starting temperature, and then to 300 K in a few ps. VASP, in r²SCAN+rVV10 without spin, then relaxed each glass's atoms and volume at 0 K. Springs kept the hot anions from pairing. So fast a quench leaves more disorder than a real glass has, and the composition may really crystallise or unmix.", "cell": "Number 5 of 6. One cell's values scatter about the glass's.", "atoms_in_the_cell": {"Al": 10, "Hf": 25, "N": 30, "O": 29, "Sc": 6}, "structure": {"method": "A learned potential's quench, last relaxed in r²SCAN+rVV10 by our DFT code.", "cubic_cell_side_angstrom": 10.843, "positions_angstrom": {"Al": [[7.1, 0.68, 4.28], [2.33, 3.08, 9.92], [1.51, 5.18, 7.71], [10.13, 3.61, 6.97], [5.12, 5.44, 6.74], [2.75, 1.03, 4.0], [7.3, 7.82, 8.51], [6.43, 7.35, 0.5], [8.73, 3.27, 4.44], [6.0, 7.53, 5.06]], "Hf": [[0.85, 6.34, 2.16], [8.61, 0.89, 1.82], [6.94, 5.11, 9.53], [3.53, 6.86, 3.78], [3.2, 3.14, 6.57], [0.41, 2.51, 1.63], [10.61, 5.72, 9.93], [8.76, 9.16, 5.18], [10.34, 9.14, 7.77], [4.49, 9.72, 10.08], [10.77, 0.36, 10.62], [5.34, 1.6, 1.57], [3.4, 7.81, 7.32], [8.48, 3.86, 1.43], [7.18, 2.88, 6.94], [3.3, 5.85, 10.5], [8.82, 6.24, 6.63], [2.96, 4.05, 2.29], [6.0, 4.1, 4.19], [1.45, 8.56, 9.88], [5.02, 1.67, 8.82], [1.69, 9.95, 2.01], [6.17, 10.01, 7.26], [0.72, 4.07, 4.42], [8.64, 6.72, 3.16]], "N": [[6.87, 6.1, 7.71], [10.37, 5.33, 7.9], [6.39, 3.29, 9.01], [5.15, 5.9, 4.89], [2.29, 5.24, 3.86], [0.1, 0.47, 2.13], [0.3, 9.27, 0.62], [3.05, 2.29, 8.38], [5.23, 3.62, 6.34], [1.67, 8.84, 7.61], [6.74, 1.04, 7.73], [9.56, 2.78, 2.87], [1.05, 4.45, 1.45], [8.63, 4.4, 5.91], [3.39, 5.71, 7.48], [8.2, 8.92, 7.35], [1.67, 4.77, 9.51], [0.4, 10.74, 8.75], [1.77, 2.52, 3.42], [6.6, 0.36, 2.55], [7.8, 7.32, 4.95], [9.65, 2.17, 0.26], [1.23, 3.9, 6.42], [7.61, 4.82, 3.08], [7.54, 7.93, 1.87], [10.36, 7.76, 9.37], [5.11, 0.76, 10.59], [7.14, 2.38, 4.83], [7.16, 2.46, 1.01], [4.2, 10.47, 8.09]], "O": [[5.18, 8.56, 0.78], [2.69, 9.88, 0.16], [3.02, 1.31, 5.74], [10.48, 10.18, 5.81], [10.29, 7.67, 6.17], [1.63, 10.47, 4.14], [3.6, 0.49, 2.54], [1.49, 1.82, 10.83], [3.5, 6.04, 1.73], [5.51, 5.94, 10.68], [10.0, 8.38, 3.68], [8.79, 0.14, 3.9], [2.67, 7.69, 5.39], [6.78, 10.08, 5.24], [10.19, 2.49, 5.38], [3.44, 7.74, 9.48], [8.74, 4.73, 10.38], [8.74, 10.54, 0.15], [7.73, 7.24, 10.12], [5.26, 8.19, 6.54], [3.58, 3.74, 0.24], [5.03, 8.31, 3.78], [1.89, 8.06, 2.91], [9.02, 2.67, 8.03], [10.44, 5.66, 3.71], [6.12, 8.96, 9.07], [9.88, 6.55, 1.23], [1.52, 6.84, 0.17], [4.76, 3.19, 2.91]], "Sc": [[9.27, 8.4, 0.38], [6.04, 9.24, 2.42], [0.89, 8.59, 4.95], [8.07, 2.0, 9.72], [2.25, 0.17, 7.6], [10.7, 0.81, 4.26]]}}, "density": {"method": "The volume that VASP's r²SCAN+rVV10 gave after the learned potential's quench.", "known_error": "It was 4% from the measured density (root mean square) in 45 oxide glasses and dense films.", "g_per_cm3": 7.67}, "thermal_conductivity": {"method": "Calculated by the harmonic theory of Allen and Feldman, in r²SCAN+rVV10 without spin, by our plane-wave PAW DFT code. That relaxed the cell's atoms again at its volume, to 0.003 eV/Å, and found its force constants by perturbation theory, at 500 eV and Γ. They were interpolated to 4×4×4 wavevectors, with the long-ranged forces of the Born charges. A mode's diffusivity sums its couplings to the others by the heat flux, and we gave that sum's delta function a Gaussian's standard deviation of 1.2 meV, which is four spacings of the lower half of the modes. The modes have Bose–Einstein statistics, and the structure is frozen at every temperature. Anharmonicity, the long free paths of sound waves, any electrons' heat and a film's interfaces are left out.", "known_error": "It usually reads low, and it failed its check on films. For about 55 bulk oxide glasses at room temperature, it gave a median 0.8 of the measured value, and 0.65 to 1.1 for eight in ten. About a quarter of those were measured as diffusivities, which we multiplied by our own heat capacities. For 19 oxide and nitride films the median was 0.8 too, but that range was 0.5 to 1.6, and it predicted the changes between one laboratory's films no better than assuming none. In–Zn and In–Ga–Zn oxides read 0.45 to 0.75, and no oxide of Hf or Zr could be checked. Other temperatures are nearly unchecked, and the cold values can be much lower still, as Si₃N₄'s was at 100 K.", "at_300_k_w_per_m_k": 0.763, "along_x_y_and_z_at_300_k_w_per_m_k": [0.72, 0.758, 0.81], "by_temperature_w_per_m_k": {"100 K": 0.352, "150 K": 0.497, "200 K": 0.612, "250 K": 0.699, "300 K": 0.763, "400 K": 0.845, "500 K": 0.893, "600 K": 0.921}}, "dielectric_response": {"method": "Perturbation theory in r²SCAN+rVV10 by our DFT code, on a shifted 2×2×2 mesh, with the ions' part from the harmonic modes at Γ. One soft mode can dominate that part in a cell.", "known_error": "These weren't themselves checked against measurements. In 356 oxide cells both constants were a median 2% above those of a method in VASP, whose static constant erred by about 25% against measured oxides. That one was 1.6 to 1.8 times too high for five of nine films with much La or Zr, and only 0.4 to 0.6 of the four highest measured constants, those of Nb₂O₅, SrTa₂O₆, LaLuO₃ and a bismuth borate.", "electronic_dielectric_constant": 5.39, "static_dielectric_constant": 24.0, "mean_born_charges_e": {"Al": 2.85, "Hf": 4.64, "N": -3.1, "O": -2.56, "Sc": 3.77}}, "notes_on_the_results": {"remarks": ["1 of the 6 melts showed Bragg peaks at first, and ended amorphous only when cooled again, faster."]}, "run_times": ["r²SCAN+rVV10 relaxation, perturbation theory with a field and Allen–Feldman sums in our DFT code (100 atoms): 875 s on 16 vCPUs (AMD EPYC)."]}